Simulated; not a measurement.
{"formula": "MnHfV2O6", "space_group": "P1", "property": "band gap", "method": {"name": "HSE06, without phonons or spin–orbit coupling, but for the values that name the coupling", "program": "dft", "known_error": "In our tests on 44 magnetic insulators of 3d metals, HSE06 missed the measured gap, mostly an edge of absorption, by 0.7 eV on average, and was usually too wide."}, "notes": ["Excitations within a partly filled d shell can absorb light far below this gap.", "That is with the moments along c, and is only an estimate, since a magnet's band edges may be other states in the two methods.", "Coordinates of k are in the reciprocal axes of the conventional cell.", "The remaining notes are on the crystal's structure and ground state.", "r²SCAN+U can choose the wrong magnetic order, or give one to a crystal that really has none."], "structure": {"cell": {"a": 5.21, "b": 5.227, "c": 5.527, "alpha": 89.37, "beta": 117.92, "gamma": 119.78}, "sites": [["Mn", "1a", 0, 0, 0], ["Hf", "1a", 0.9949, 0.4933, 0.4792], ["V", "1a", 0.5768, 0.2874, 0.859], ["V", "1a", 0.5778, 0.7906, 0.3597], ["O", "1a", 0.0712, 0.4104, 0.1486], ["O", "1a", 0.0904, 0.18, 0.646], ["O", "1a", 0.4666, 0.8913, 0.6401], ["O", "1a", 0.495, 0.0734, 0.1541], ["O", "1a", 0.7406, 0.6648, 0.1589], ["O", "1a", 0.742, 0.5577, 0.6405]], "relaxed_in": "r²SCAN+U (U = 1.7 eV on Mn and 1 eV on V)", "starting_structure": "a calculated one from the Alexandria database"}, "values": {"band_gap_eV": 2.52, "gap_type": "direct", "valence_top_at": "Γ", "conduction_bottom_at": "Γ", "least_direct_gap_eV": 2.52, "band_gap_with_spin_orbit_eV": 2.52, "sizes_of_the_largest_moments_within_atomic_spheres_μB": {"Mn": 4.16, "V": 1.54}}, "ground_state": {"method": "r²SCAN+U", "program": "dft", "energy_above_hull_meV_per_atom": 80, "band_gap_eV": 1.13, "band_gap_with_spin_orbit_eV": 1.13, "magnetic_order": "ferrimagnetic"}, "notes_on_the_results": {"notes": ["Both edges belong to the minority spin.", "The valence bands are as high at a point near k = (−0.17, 0.12, 0.04), to within 0.01 eV.", "Spin–orbit coupling doesn't change the gap in r²SCAN+U on this structure, and so is taken not to change HSE06's."]}, "run_times": {"this_property": ["HSE06 single point with band energies (10 atoms, 4×4×4 k-mesh, bands at 3 k-points, spin-polarised): 54 s on 16 vCPUs (AMD EPYC)."]}}